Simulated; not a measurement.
{"formula": "BaIn6Sn", "space_group": "P4/mmm", "property": "electric field gradients and quadrupole couplings", "method": {"name": "r²SCAN", "program": "dft", "known_error": "In our tests on 74 crystals, 83 quadrupole couplings of various elements lay typically 10% from the measured ones, and within 25% four times in five, though small ones can be far off."}, "notes": ["The gradients are for atoms at rest. Vzz is the tensor's principal value of largest size. A coupling is the size of eQVzz/h, for the isotope's tabulated quadrupole moment Q (Stone, IAEA, INDC(NDS)-0833, 2021). A site's number counts its element's sites in the structure's order.", "Spin–orbit coupling is left out, which can move the gradients at and beside In and Sn. In our tests it moved some heavy elements' by next to nothing, and Bi's in Bi₂Se₃ by over half.", "The remaining notes are on the crystal's structure and ground state.", "r²SCAN puts grey tin, the reference for Sn, about 0.1 eV per atom too far below white tin, the metal (against the real difference in Mehl et al., arXiv:2010.07168). So a metal's formation energy can be about 0.1 eV too high for each Sn atom, as our fit to measured intermetallics also finds, with a wide scatter. That changes its energy above the hull only where elemental Sn is a competing phase."], "caution": "Some of these results are doubtful; see the notes after them.", "values": {"sites": {"Ba": {"Vzz_1e21_V_per_m2": null}, "In1": {"Vzz_1e21_V_per_m2": -4.42, "asymmetry": 0.0, "Vzz_axis": "along c (towards a neighbouring In)", "isotope": "115In", "quadrupole_coupling_size_MHz": 82.5, "highest_NQR_line_MHz": 13.7}, "In2": {"Vzz_1e21_V_per_m2": -6.31, "asymmetry": 0.9, "Vzz_axis": "along c (towards a neighbouring In)", "isotope": "115In", "quadrupole_coupling_size_MHz": 118, "highest_NQR_line_MHz": 18.3}, "Sn": {"Vzz_1e21_V_per_m2": -6.3, "asymmetry": 0.0}}}, "structure": {"cell": {"a": 5.363, "c": 8.423}, "sites": [["Ba", "1a", 0, 0, 0], ["In", "2h", 0.5, 0.5, 0.1684], ["In", "4i", 0, 0.5, 0.3206], ["Sn", "1b", 0, 0, 0.5]], "relaxed_in": "r²SCAN", "starting_structure": "a calculated one from the Alexandria database"}, "ground_state": {"method": "r²SCAN", "program": "dft", "energy_above_hull_meV_per_atom": 28, "magnetic_order": "none"}, "notes_on_the_results": {"notes": ["In 10²¹ V/m², Vzz comes out as −0.15 (asymmetry 0.00) at Ba. That isn't given as a value, since it changes much with the k-points.", "By Löwdin's projections, In1's p orbital along the axis of Vzz holds 0.74 electrons, and the two across it 0.72 each on average; In2's p orbital along the axis of Vzz holds 0.67 electrons, and the two across it 0.58 each on average. These counts move charge from anions to cations, so they compare only between sites with like neighbours, and to about 0.03 electron. In our tests an imbalance of under 0.2 electron followed the gradient poorly.", "At Sn, a coarser mesh of k-points may change the gradient by up to a quarter, or by 0.04 × 10²¹ V/m² where it is small.", "Where the asymmetry is near 1, Vzz's sign and axis say little."]}, "run_times": {"this_property": ["r²SCAN single point with electric field gradients (8 atoms, 1,620 k-points): 14 s on 16 vCPUs (AMD EPYC).", "r²SCAN single point with electric field gradients (8 atoms, 720 k-points): 22 s on 4 vCPUs (AMD EPYC).", "r²SCAN single point (8 atoms, 384 k-points): 22 s on 4 vCPUs (AMD EPYC).", "Together these used 6.7 vCPU-minutes."]}}